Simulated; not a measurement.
{"formula": "LaO(O2)", "space_group": "Cmcm", "property": "a calculation that gave no result", "of": {"calculation": "the phonons' Boltzmann equation", "settings": {"functional": "r2SCAN", "temperature": 300, "grain": 100}}, "method": {"name": "the phonons' Boltzmann equation, for the crystal as relaxed in r²SCAN", "program": "dft"}, "notes": ["The remaining notes are on the crystal's structure and ground state.", "Where the moments lie on non-metals, the gap in r²SCAN can be far narrower than a hybrid functional's.", "r²SCAN can choose the wrong magnetic order, or give one to a crystal that really has none."], "caution": "The crystal's structure or ground state is in some doubt; see the notes after the results.", "structure": {"cell": {"a": 4.089, "b": 12.915, "c": 4.079}, "sites": [["La", "4c", 0, 0.1538, 0.25], ["O", "4c", 0, 0.741, 0.25], ["O", "8g", 0.1614, 0.4429, 0.25]], "relaxed_in": "r²SCAN", "starting_structure": "a calculated one from the Alexandria database"}, "ground_state": {"method": "r²SCAN", "program": "dft", "energy_above_hull_meV_per_atom": 59, "magnetic_order": "antiferromagnetic", "kind_of_order_is_decided_in_this_method": false}, "notes_on_the_results": {"notes": ["The conductivity isn't settled, since in 4 of the 34 pairs of displaced supercells the electrons settled with other magnetic moments than the crystal's at rest.", "The remaining notes are on the crystal's structure and ground state.", "The crystal's relaxation began in space group P2_1/m with 8 atoms in the primitive cell, and ended within 0.03 Å of the higher symmetry of space group Cmcm.", "The magnetic order is undecided, since the lowest states are too close to rank with confidence.", "The gap depends on the order: in r²SCAN and on the same k-points, another state, with a net moment of 1.0 μB per formula unit, has a gap that is 0.27 eV narrower."]}, "run_times": {"this_calculation": ["Drawing of randomly displaced supercells: 2 s on 4 vCPUs (Intel Xeon).", "r²SCAN single point, 72 runs (spin-polarised): from 13 s (48 atoms, 2×2×2 k-mesh) to 74 s (80 atoms, 18 k-points) on 16 vCPUs (AMD EPYC), summing to 36 min.", "Together these used 9.6 vCPU-hours."]}}